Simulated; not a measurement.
{"formula": "KMnP", "space_group": "P4/nmm", "property": "infrared spectrum", "method": {"name": "r²SCAN, from the harmonic vibrations at Γ and the Born charges, with those charges from Berry phases, and with the electronic permittivity in HSE06", "program": "dft", "known_error": "In our tests of r²SCAN on 200 measured infrared and Raman lines of 41 crystals, half of the frequencies were within 1.6% and nine in ten within 7%, soft ones worst, but no intensity was compared with a measurement; none of those tests was on a magnet."}, "notes": ["In our tests HSE06's electronic permittivity was 5% below the measured one in MnO, and 7 to 25% below PBEsol+U's in four oxides.", "By symmetry, the optical modes are 2A1g + B1g + 3Eg, seen in Raman spectra alone; and 2A2u + 2Eu, seen in infrared spectra alone.", "Only a few kinds of bond are examined in naming a mode's motion, so it may also stretch others.", "The lines are at their harmonic, transverse frequencies. Stability away from Γ wasn't calculated. Intensities are areas, averaged over directions and for a mole of the formula as it's written. A relative one has the largest as 100, and is null where symmetry forbids the line. Brackets give the direction of the field that is absorbed. Only the main shares of the kinetic energy are given.", "The remaining notes are on the crystal's structure and ground state.", "r²SCAN can choose the wrong magnetic order, or give one to a crystal that really has none."], "caution": "The crystal's structure or ground state is in some doubt; see the notes after the results.", "structure": {"origin_choice": 2, "cell": {"a": 4.215, "c": 7.688}, "sites": [["K", "2c", 0.25, 0.25, 0.3531], ["Mn", "2a", 0.75, 0.25, 0], ["P", "2c", 0.25, 0.25, 0.8256]], "relaxed_in": "r²SCAN", "starting_structure": "a measured one from the Crystallography Open Database"}, "values": {"infrared_active_lines": 4, "strongest_line_cm-1": 269, "its_intensity_km_per_mol": 546, "total_intensity_km_per_mol": 691, "highest_polar_longitudinal_frequency_cm-1": 319, "lines": [{"frequency_cm-1": 116, "symmetry": "Eg", "relative_intensity": null, "raman_active": true, "kinetic_energy": "K 95%"}, {"frequency_cm-1": 125, "symmetry": "Eu (⊥ c)", "relative_intensity": 6, "raman_active": false, "kinetic_energy": "K 67%, Mn 28%"}, {"frequency_cm-1": 143, "symmetry": "A1g", "relative_intensity": null, "raman_active": true, "kinetic_energy": "K 97%"}, {"frequency_cm-1": 146, "symmetry": "A2u (∥ c)", "relative_intensity": 12, "raman_active": false, "kinetic_energy": "K 68%, Mn 17%"}, {"frequency_cm-1": 160, "symmetry": "Eg", "relative_intensity": null, "raman_active": true, "kinetic_energy": "Mn 75%, P 22%"}, {"frequency_cm-1": 167, "symmetry": "B1g", "relative_intensity": null, "raman_active": true, "kinetic_energy": "Mn 100%"}, {"frequency_cm-1": 257, "symmetry": "A1g", "relative_intensity": null, "raman_active": true, "kinetic_energy": "P 97%", "motion": "stretches Mn–P"}, {"frequency_cm-1": 265, "symmetry": "Eg", "relative_intensity": null, "raman_active": true, "kinetic_energy": "P 73%, Mn 24%", "motion": "stretches Mn–P"}, {"frequency_cm-1": 269, "symmetry": "Eu (⊥ c)", "relative_intensity": 100, "raman_active": false, "kinetic_energy": "P 70%, Mn 29%", "motion": "stretches Mn–P"}, {"frequency_cm-1": 292, "symmetry": "A2u (∥ c)", "relative_intensity": 8, "raman_active": false, "kinetic_energy": "P 60%, Mn 39%", "motion": "stretches Mn–P"}]}, "ground_state": {"method": "r²SCAN", "program": "dft", "energy_above_hull_meV_per_atom": 0, "magnetic_order": "antiferromagnetic"}, "notes_on_the_results": {"notes": ["The Born charges, as means over directions and each element's atoms, are 1.12 for K, 1.14 for Mn and −2.25 for P. A line's dipole needn't follow from the mean Born charges, since their principal values run from 0.20 to 1.60 for Mn and from −2.63 to −1.50 for P.", "The remaining notes are on the crystal's structure and ground state.", "Without a U, the gap in r²SCAN of a compound with moments on an open d shell can be several times too narrow."]}, "run_times": {"this_property": ["r²SCAN finite-difference Γ-point phonons with their ground state (12 atoms, 98 k-points, spin-polarised): 60 s on 16 vCPUs (AMD EPYC).", "r²SCAN single point with Berry-phase polarisation (12 atoms, 243 k-points, spin-polarised): 16 s on 4 vCPUs (AMD EPYC).", "r²SCAN single point with Berry-phase polarisation, 8 runs (12 atoms, 243 k-points, spin-polarised): 16 to 43 s each on 16 vCPUs (AMD EPYC), summing to 3.2 min.", "HSE06 single point (12 atoms, 32 k-points, spin-polarised): 35 s on 16 vCPUs (AMD EPYC).", "HSE06 DFPT permittivity and Born charges with their ground state (12 atoms, 32 k-points, 400-point k-mesh for the field's response in a reduced basis, 784-point k-mesh for the sum of the electric susceptibility, 9-point k-mesh for the exact exchange in that response, spin-polarised): 38 min on 32 vCPUs (Intel Xeon).", "Together these used 22 vCPU-hours."]}}